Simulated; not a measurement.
{"formula": "Er3AlC", "space_group": "Pm-3m", "property": "Seebeck coefficient against doping and temperature", "of": {"carriers": "holes"}, "method": {"name": "Boltzmann equation at a constant relaxation time, on HSE06's bands without spin–orbit coupling, as our own script fitted them to its levels and r²SCAN's", "program": "Our DFT code and BoltzTraP2 26.3.1", "known_error": "In our tests on five undoped semimetals at 300 K, it had the wrong sign in two, and missed the measured coefficients by 8 to 79 μV/K, while it gave another, Fe₂VAl, a false gap of about 1 eV. In later tests with our DFT code on ScAs and WSi₂, whose bands overlap by over 1 eV, it had the right signs, and missed their small coefficients by up to 7 μV/K. Our only test on a doped crystal whose bands overlap by over 0.1 eV in r²SCAN was Cu₃SbSe₄, which is really a semiconductor, and there it missed measured coefficients by up to 370 μV/K. Those tests were with spin–orbit coupling."}, "notes": ["BoltzTraP2 interpolated the bands from 251 k-points that symmetry leaves distinct, and misses further points near the edges by about 1 meV.", "Each mass is that of one parabolic band with as many holes and the same conductivity or Seebeck coefficient. Those are of the holes alone, and count the undoped crystal's own among them.", "While one sign of carrier conducts, the coefficient depends on how the relaxation time changes with energy, and not on its length. The second set of values has scattering in proportion to the density of states, which in doped crystals missed measurements by more, nearly always falling short, and sometimes had the wrong sign. Among undoped semimetals it had the measured sign in CoSi, NbP, NbAs, TaAs and ScAs, but on r²SCAN's bands not in Fe₂VAl.", "Doping only moves the Fermi level in the static crystal's bands, which is crude at 10²¹ per cm³. Phonon drag and polarons are left out, and whether the crystal can be so doped or so heated isn't calculated.", "The remaining notes are on the crystal's structure and ground state.", "Er is calculated as trivalent, with its 4f electrons held in the core, so their moment and levels are left out. Its PAW file is pslibrary's, regenerated with an added f projector that was set by agreement with VASP."], "caution": "Some of these results are doubtful; see the notes after them.", "values": {"net_doping_per_cm3": [1e+18, 1e+19, 1e+20, 1e+21], "seebeck_coefficient_microvolt_per_K": {"300 K": [-29, -28, -12, 35], "600 K": [-31, -29, -15, 65], "900 K": [-25, -24, -11, 79]}, "seebeck_coefficient_with_scattering_by_density_of_states_microvolt_per_K": {"300 K": [15, 15, 18, -23], "600 K": [9, 9, 10, -37], "900 K": [-3, -3, -4, -34]}, "conductivity_over_relaxation_time_1e18_per_ohm_m_s": {"300 K": [22, 22, 20, 39], "600 K": [24, 24, 23, 39], "900 K": [28, 28, 28, 38]}, "undoped_seebeck_coefficient_microvolt_per_K": {"300 K": -29, "600 K": -31, "900 K": -25}, "undoped_seebeck_coefficient_with_scattering_by_density_of_states_microvolt_per_K": {"300 K": 15, "600 K": 9, "900 K": -3}, "undoped_conductivity_over_relaxation_time_1e18_per_ohm_m_s": {"300 K": 22, "600 K": 24, "900 K": 28}, "undoped_carriers_of_each_sign_per_cm3": {"300 K": 1.2e+20, "600 K": 1.6e+20, "900 K": 2.3e+20}, "fermi_level_below_the_valence_band_top_eV": {"300 K": [0.16, 0.16, 0.19, 0.45], "600 K": [0.17, 0.17, 0.2, 0.42], "900 K": [0.18, 0.18, 0.2, 0.38]}, "conductivity_mass_in_electron_masses": {"300 K": [0.39, 0.39, 0.4, 0.72], "600 K": [0.43, 0.43, 0.45, 0.74], "900 K": [0.52, 0.53, 0.54, 0.81]}, "seebeck_mass_in_electron_masses": {"300 K": [0.58, 0.58, 0.59, 1.2], "600 K": [0.59, 0.6, 0.61, 1.2], "900 K": [0.73, 0.73, 0.76, 1.3]}, "highest_power_factor_over_relaxation_time_1e10_W_per_m_K2_s": {"300 K": 4.8, "600 K": 16, "900 K": 24}, "doping_at_that_power_factor_per_cm3": {"300 K": 1e+21, "600 K": 1e+21, "900 K": 1e+21}, "seebeck_coefficient_at_that_power_factor_microvolt_per_K": {"300 K": 35, "600 K": 65, "900 K": 79}, "overlap_of_these_bands_eV": 0.32}, "structure": {"cell": {"a": 4.808}, "sites": [["Er", "3c", 0, 0.5, 0.5], ["Al", "1a", 0, 0, 0], ["C", "1b", 0.5, 0.5, 0.5]], "relaxed_in": "r²SCAN", "starting_structure": "a calculated one from the Materials Project"}, "ground_state": {"method": "r²SCAN", "program": "our DFT code", "energy_above_hull_meV_per_atom": 0, "magnetic_order_without_4f_moments": "none"}, "notes_on_the_results": {"notes": ["The bands are r²SCAN's, corrected by a fit to HSE06's own levels at 56 k-points. Near the edges the fit misses a point that is left out of it by about 8 meV, on average.", "The bands have an overlap of 0.32 eV, against an overlap of 0.23 eV in r²SCAN. A narrow gap or an overlap can change much with the method, and these results with it. The 4f electrons of Er are held in the core. That leaves out their moments, which would scatter the carriers, and their levels, which may lie in the gap and trap them.", "Within 0.3 eV of their top, the valence bands have maxima at Γ (one valley).", "These bands leave out spin–orbit coupling, which our DFT code can't give with the PAW files that we made to hold 4f in the core. It would change the coefficient wherever it splits or moves a band's edge. In VASP's r²SCAN, the bands have an overlap of 0.19 eV with it, and an overlap of 0.23 eV without.", "If the real crystal has a gap, even HSE06 may leave it too narrow or closed, since the structure was relaxed without one, which can move the bonds that set it.", "The undoped crystal's own electrons and holes change the coefficient by 10 μV/K or more up to 10²⁰ per cm³ at 300 K, up to 10²⁰ at 600 K and up to 10²¹ at 900 K, and the second set's often at heavier doping and lower temperature too. Those values, of which some even have their sign reversed, hang on the overlap, and on giving electrons and holes the same relaxation time.", "The undoped values hang on the overlap, and the coefficient above all on the assumption that electrons and holes have the same relaxation time. At 300 and 600 K the two sets disagree even in its sign, so the bands alone don't settle it.", "The highest power factor is sought among the dopings of 10¹⁷ to 10²¹ per cm³ that give the coefficient the carriers' own sign, and leave the Fermi level within 0.5 eV of the overlap. At 300, 600 and 900 K it is still rising at one of those limits. At 300, 600 and 900 K its coefficient is under 100 μV/K in size, so the carriers' own conduction of heat would leave a poor thermoelectric.", "The remaining notes are on the crystal's structure and ground state.", "Learned potentials relaxed some other structures of this formula and put them higher, and DFT didn't calculate them, so one may still be lower."]}, "run_times": {"this_property": ["Our DFT code, r²SCAN single point with band energies, 8 runs (5 atoms, 500 k-points): from 8 s (bands at 47 k-points) to 14 s (bands at 52 k-points) on 4 vCPUs (Intel Xeon), summing to 82 s.", "Gaussian-process model of a hybrid's correction to the bands, 3 runs: 1 to 2 s each on 4 vCPUs (Intel Xeon), summing to 5 s.", "Our DFT code, HSE06 single point with band energies, 2 runs (5 atoms, 54 k-points, light settings): 86 s (bands at 20 k-points) and 1.8 min (bands at 28 k-points) on 16 vCPUs (AMD EPYC).", "BoltzTraP2, band interpolation and Boltzmann transport (5 atoms, 8 bands, 251 irreducible k-points): 11 s on 4 vCPUs (Intel Xeon).", "BoltzTraP2, band interpolation and search for valleys (5 atoms, 8 bands, 251 irreducible k-points): 16 s on 4 vCPUs (Intel Xeon).", "Together these used 59 vCPU-minutes."]}}